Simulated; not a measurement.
{"formula": "RaNi2F6", "space_group": "P-31m", "property": "band gap", "method": {"name": "HSE06, without phonons or spin–orbit coupling, but for the values that name the coupling", "program": "dft", "known_error": "In our tests on 44 magnetic insulators of 3d metals, HSE06 missed the measured gap, mostly an edge of absorption, by 0.7 eV on average, and was usually too wide."}, "notes": ["HSE06's band edges were sought on its k-mesh, at points where the ground state's bands lie at or near their edges, and where its own levels pointed to a narrower gap. So a place that symmetry doesn't fix is usually taken from those bands, and is only rough.", "Excitations within a partly filled d shell can absorb light far below this gap.", "That is with the moments along c, and is only an estimate, since a magnet's band edges may be other states in the two methods.", "Coordinates of k are in the reciprocal axes of the conventional cell.", "The remaining notes are on the crystal's structure and ground state.", "Nearly all the compounds of Ra from which the hull is built are copies of like elements' compounds, so a missing competing phase is likelier than usual.", "r²SCAN+U can choose the wrong magnetic order, or give one to a crystal that really has none."], "caution": "The crystal's structure or ground state is in some doubt; see the notes after the results.", "values": {"band_gap_eV": 6.23, "gap_type": "indirect", "valence_top_at": "near k = (0.33, 0.33, 0.26)", "conduction_bottom_at": "Γ", "least_direct_gap_eV": 6.39, "least_direct_gap_at": "Γ", "band_gap_with_spin_orbit_eV": 6.2, "sizes_of_the_largest_moments_within_atomic_spheres_μB": {"Ni": 1.76}}, "structure": {"cell": {"a": 5.337, "c": 5.768}, "sites": [["Ra", "1a", 0, 0, 0], ["Ni", "2d", "1/3", "2/3", 0.5], ["F", "6k", 0.3797, 0, 0.3044]], "relaxed_in": "r²SCAN+U (U = 2.4 eV on Ni)", "starting_structure": "a guess, made by putting other elements into another crystal's structure, with its cell estimated from like compounds, by learned potentials and a fit to DFT's volumes"}, "ground_state": {"method": "r²SCAN+U", "program": "dft", "energy_above_hull_meV_per_atom": 35, "band_gap_eV": 5.29, "band_gap_with_spin_orbit_eV": 5.26, "magnetic_order": "antiferromagnetic", "kind_of_order_is_decided_in_this_method": false}, "notes_on_the_results": {"notes": ["The gap with spin–orbit coupling is HSE06's, less the 0.03 eV that the coupling takes from the gap in r²SCAN+U on this structure.", "The remaining notes are on the crystal's structure and ground state.", "The magnetic order is undecided, since the lowest states are too close to rank with confidence.", "The gap depends on the order: in r²SCAN+U and on the same k-points, another state, with a net moment of 4.0 μB per formula unit, has a gap that is 0.28 eV narrower."]}, "run_times": {"this_property": ["HSE06 single point with band energies (9 atoms, 4×4×4 k-mesh, bands at 3 k-points, spin-polarised): 89 s on 16 vCPUs (Intel Xeon)."]}}